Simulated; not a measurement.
{"material": "HfO2 with N on 3.12% of the anion sites and compensating vacancies on 1.56% of the O sites, as a (001) film at -2% biaxial strain", "wanted": "its permittivity, stiffness and piezoelectric constants", "series": ["Fluorite oxides with 2 N on anion sites and 1 anion vacancy, in a cell of 32 formula units, as a (001) film at -2% strain: the host changes", "HfO2 with 2 N on anion sites and 1 anion vacancy, in a cell of 32 formula units, as a (001) film: the strain changes"], "method": "Plane-wave PAW DFT in our DFT code, at 0 K, in a neutral periodic cell of 32 formula units, Hf32O61N2, with a smooth cutoff centred at 570 eV (510 in HSE06). Structures were searched with the learned potential PET-MAD, and relaxed on the forces of r²SCAN+rVV10. Vacancies and guest anions are on the lowest sites that a search of each stress-free phase found. The search for the tetragonal phase leans against forms in which Hf and Zr lose their eighth bond, so such a form can lie lower. The film is a bulk cell with no surfaces, whose plane is held at this strain from the same composition's stress-free polar phase (positive is tensile). It can stretch and shear out of that plane. The other phases are clamped to that plane, each in the lowest of the orientations that fit it best. One that wasn't found may last in an orientation that fits less well. Values in r²SCAN, PBEsol and LDA are each relaxed again in that functional, on its own lattice. Gaps are between the last filled and the first empty level on four k-points that include Γ, after a search for lower electronic states, and HSE06's are on the r²SCAN+rVV10 structures. Optical permittivities and Born charges are by perturbation theory, on k-points that our DFT code refines. The ions' harmonic response, the stiffness and the Berry phases are by finite differences on the k-point (¼, ¼, ¼).", "definitions": "Permittivities are relative and at fixed strain, stiffnesses are at fixed field, and piezoelectric constants are the proper ones. All are those of one domain, with no part from moving walls, hopping defects or a change of phase. Axes 1, 2 and 3 are x, y and z, which lie along or near each cell's a, b and c. In the polar phase a is the long axis, and c points along the polarisation as counted from the fluorite structure. The tetragonal phase has a cell like the fluorite's, and its fourfold axis is that of its largest shift, which is usually a. d33f is along the normal of the film, with the plane across it clamped. A mean is a third of the trace. Stiffnesses are the slopes of the stress in the strained state, and C13 is that of σ3. The effective polar frequency is that at which one vibration with all the Born charges' strength would give the ions' part of the permittivity. The shifts are means along axis 3, for a field or a strain along it, and linearity is tested only there. Coordinations are Hoppe's effective ones.", "known_errors": ["Mean errors of r²SCAN+rVV10 against measurements at room temperature, with marks that were set beforehand: monoclinic and polar fluorites' static permittivity, 17% on 4 values (mark 25%); bulk yttria-stabilised zirconia's static permittivity, 21% on 4 values (mark 20%) and 44% on 1 change with doping, which misses; doped tetragonal and cubic films' static permittivity, 41% on 6 values (mark 25%), which misses; yttria-stabilised zirconia's optical permittivity, 9% on 1 value (mark 10%).", "For HfO2 and its alloys alone, the sizes were off by these amounts: static permittivity −31 to +145% (8 values).", "For ZrO2 and its alloys alone, the sizes were off by these amounts: static permittivity −11 to +27% (6 values); optical permittivity +9% (1 value).", "Laboratories differ by up to about half on these permittivities. Stiffnesses, piezoelectric constants, strained films and uncompensated vacancies weren't checked against measurements.", "Against denser k-meshes, in one or two doped cells, the semilocal permittivities, stiffnesses and e33 moved by 0.2% at most, and the shears' e by under 2%, but the one k-point splits tetragonal HfO2's two equal principal values by up to 6%.", "In 16 polar cells VASP, along our DFT code's patterns of shifts, differed on average by 2.9% in the ions' part of ε33, 3.7% in e33 and 0.6% in C33.", "In 3 doped hafnias, the standard deviation between two or three quasi-random arrangements was 0 to 2% in the monoclinic phase's mean static permittivity, 1 to 5% in the polar one's, 18 to 39% in the tetragonal one's and 7 to 43% in e33.", "In 5 doped zirconias, the standard deviation between two or three quasi-random arrangements was 0 to 1% in the monoclinic phase's mean static permittivity, 1 to 10% in the polar one's, 2 to 7% in the tetragonal one's and 3 to 32% in e33."], "doubts": ["Some of these results are doubtful; see the notes after them."], "phases": {"polar orthorhombic (Pca2₁)": {"mean_static_permittivity": {"r²SCAN+rVV10": 19.5, "r²SCAN": 19.9, "PBEsol": 20.6, "LDA": 19.8}, "static_permittivity_normal_to_the_film": {"r²SCAN+rVV10": 20.9, "r²SCAN": 21.3, "PBEsol": 21.8, "LDA": 20.8}, "static_permittivity_11_22_33": {"r²SCAN+rVV10": [17.5, 20.0, 20.9], "r²SCAN": [17.9, 20.5, 21.3], "PBEsol": [18.6, 21.6, 21.8], "LDA": [17.8, 20.8, 20.8]}, "mean_optical_permittivity": {"r²SCAN+rVV10": 4.82, "r²SCAN": 4.8, "PBEsol": 5.23, "LDA": 5.26}, "e33_C_per_m2": {"r²SCAN+rVV10": -0.54, "r²SCAN": -0.39, "PBEsol": -0.49, "LDA": -0.66}, "e31_C_per_m2": {"r²SCAN+rVV10": -0.72, "r²SCAN": -0.83, "PBEsol": -0.71, "LDA": -0.58}, "e32_C_per_m2": {"r²SCAN+rVV10": -1.34, "r²SCAN": -1.29, "PBEsol": -1.28, "LDA": -1.29}, "e15_C_per_m2": {"r²SCAN+rVV10": 0.01, "r²SCAN": -0.01, "PBEsol": 0.02, "LDA": 0.06}, "e24_C_per_m2": {"r²SCAN+rVV10": 0.75, "r²SCAN": 0.74, "PBEsol": 0.79, "LDA": 0.82}, "d33f_pm_per_V": {"r²SCAN+rVV10": -1.21, "r²SCAN": -0.87, "PBEsol": -1.15, "LDA": -1.46}, "C11_C22_C33_GPa": {"r²SCAN+rVV10": [477, 424, 450], "r²SCAN": [466, 425, 450], "PBEsol": [455, 405, 431], "LDA": [484, 423, 451]}, "C23_C13_C12_GPa": {"r²SCAN+rVV10": [160, 148, 209], "r²SCAN": [158, 142, 201], "PBEsol": [155, 146, 201], "LDA": [165, 161, 219]}, "C44_C55_C66_GPa": {"r²SCAN+rVV10": [96, 105, 148], "r²SCAN": [95, 101, 144], "PBEsol": [88, 98, 139], "LDA": [92, 105, 147]}, "gap_eV": {"r²SCAN+rVV10": 3.86, "r²SCAN": 3.94, "PBEsol": 3.43, "LDA": 3.39, "HSE06": 4.86}, "lattice_constants_A": {"r²SCAN+rVV10": [5.123, 4.919, 5.13], "r²SCAN": [5.138, 4.931, 5.143], "PBEsol": [5.12, 4.919, 5.129], "LDA": [5.075, 4.88, 5.088]}, "what_explains_them_in_r²SCAN+rVV10": {"angles_deg": [90.1, 89.7, 90.0], "volume_per_cation_site_A3": 32.32, "density_g_per_cm3": 10.782, "by_element": {"Hf": {"coordination": 6.7, "bond_A": 2.115, "bader_charge_e": 2.71, "mean_born_charge_e": 5.17, "shift_against_O_pm_per_MV_per_cm": 0.65, "shift_against_O_pm_per_percent_of_strain": -0.63}, "O": {"coordination": 3.4, "bond_A": 2.113, "bader_charge_e": -1.36, "mean_born_charge_e": -2.61}, "N": {"coordination": 3.9, "bond_A": 2.105, "bader_charge_e": -1.73, "mean_born_charge_e": -3.07, "shift_against_O_pm_per_MV_per_cm": 0.34, "shift_against_O_pm_per_percent_of_strain": -0.56}}, "mean_stress_in_the_plane_GPa": -10.5, "anions'_mean_polar_shift_A": 0.286, "vacancies'_and_guest_anions'_sites": [{"what": "N", "bonded_sites": ["Hf", "Hf", "Hf", "Hf"], "nearest_vacancy_A": 4.1}, {"what": "anion vacancy", "bonded_sites": ["Hf", "Hf", "Hf"]}, {"what": "N", "bonded_sites": ["Hf", "Hf", "Hf", "Hf"], "nearest_vacancy_A": 2.5}], "effective_polar_frequency_per_cm": 333, "ions'_part_of_the_permittivity_33": {"linear": 16.1, "between fields of ±1 MV/cm": 16.1}, "with_the_ions_clamped": {"e33_C_per_m2": 0.64, "C33_GPa": 476}, "ions'_part_of_e33_C_per_m2": {"linear": -1.18, "between strains of ±0.5%": -1.18}}}, "tetragonal (P4₂/nmc)": {"orientation": "It has its fourfold axis along the film's normal.", "mean_static_permittivity": {"r²SCAN+rVV10": 33.9, "r²SCAN": 34.7, "PBEsol": 34.7, "LDA": 33.2}, "static_permittivity_normal_to_the_film": {"r²SCAN+rVV10": 19.1, "r²SCAN": 19.2, "PBEsol": 20.5, "LDA": 20.6}, "static_permittivity's_principal_values": {"r²SCAN+rVV10": [19.1, 35.9, 46.9], "r²SCAN": [19.2, 38.2, 46.6], "PBEsol": [20.5, 34.9, 48.7], "LDA": [20.6, 31.7, 47.3]}, "mean_optical_permittivity": {"r²SCAN+rVV10": 4.83, "r²SCAN": 4.8, "PBEsol": 5.25, "LDA": 5.29}, "gap_eV": {"r²SCAN+rVV10": 4.17, "r²SCAN": 4.18, "PBEsol": 3.67, "LDA": 3.66, "HSE06": 5.17}, "lattice_constants_A": {"r²SCAN+rVV10": [5.123, 4.919, 5.187], "r²SCAN": [5.138, 4.931, 5.21], "PBEsol": [5.12, 4.919, 5.181], "LDA": [5.075, 4.88, 5.123]}, "share_of_Hf_and_Zr_with_eight_bonds_of_those_that_vacancies_allow": {"r²SCAN+rVV10": 0.54, "r²SCAN": 0.5, "PBEsol": 0.5, "LDA": 0.57}, "what_explains_them_in_r²SCAN+rVV10": {"angles_deg": [89.2, 90.5, 90.0], "volume_per_cation_site_A3": 32.68, "density_g_per_cm3": 10.665, "by_element": {"Hf": {"coordination": 6.6, "bond_A": 2.125, "bader_charge_e": 2.72, "mean_born_charge_e": 5.21, "shift_against_O_pm_per_MV_per_cm": 0.54}, "O": {"coordination": 3.4, "bond_A": 2.127, "bader_charge_e": -1.37, "mean_born_charge_e": -2.63}, "N": {"coordination": 3.9, "bond_A": 2.143, "bader_charge_e": -1.8, "mean_born_charge_e": -3.22, "shift_against_O_pm_per_MV_per_cm": 0.12}}, "mean_stress_in_the_plane_GPa": -5.2, "anions'_mean_tetragonal_shift_along_a_b_c_A": [0.01, 0.01, 0.26], "vacancies'_and_guest_anions'_sites": [{"what": "N", "bonded_sites": ["Hf", "Hf", "Hf", "Hf"], "nearest_vacancy_A": 4.9}, {"what": "anion vacancy", "bonded_sites": ["Hf", "Hf", "Hf", "Hf"]}, {"what": "N", "bonded_sites": ["Hf", "Hf", "Hf", "Hf"], "nearest_vacancy_A": 2.6}], "effective_polar_frequency_per_cm": 235, "ions'_part_of_the_permittivity_33": {"linear": 14.4, "between fields of ±1 MV/cm": 14.5}}}, "monoclinic (P2₁/c)": {"orientation": "It has its long axis (when stress-free) along the film's normal and its twofold axis in the film's plane.", "mean_static_permittivity": {"r²SCAN+rVV10": 16.5, "r²SCAN": 16.8, "PBEsol": 17.3, "LDA": 16.7}, "static_permittivity_normal_to_the_film": {"r²SCAN+rVV10": 14.7, "r²SCAN": 15.0, "PBEsol": 15.3, "LDA": 14.6}, "static_permittivity's_principal_values": {"r²SCAN+rVV10": [14.2, 17.4, 17.8], "r²SCAN": [14.4, 17.9, 18.1], "PBEsol": [14.9, 18.4, 18.8], "LDA": [14.3, 17.6, 18.1]}, "mean_optical_permittivity": {"r²SCAN+rVV10": 4.68, "r²SCAN": 4.65, "PBEsol": 5.07, "LDA": 5.11}, "gap_eV": {"r²SCAN+rVV10": 3.92, "r²SCAN": 3.99, "PBEsol": 3.5, "LDA": 3.45, "HSE06": 4.91}, "lattice_constants_A": {"r²SCAN+rVV10": [5.123, 4.919, 5.349], "r²SCAN": [5.138, 4.931, 5.372], "PBEsol": [5.12, 4.919, 5.355], "LDA": [5.075, 4.88, 5.307]}, "what_explains_them_in_r²SCAN+rVV10": {"angles_deg": [98.2, 89.9, 90.0], "volume_per_cation_site_A3": 33.36, "density_g_per_cm3": 10.447, "by_element": {"Hf": {"coordination": 6.6, "bond_A": 2.107, "bader_charge_e": 2.7, "mean_born_charge_e": 5.11, "shift_against_O_pm_per_MV_per_cm": 0.39}, "N": {"coordination": 3.8, "bond_A": 2.111, "bader_charge_e": -1.75, "mean_born_charge_e": -3.09, "shift_against_O_pm_per_MV_per_cm": 0.07}, "O": {"coordination": 3.4, "bond_A": 2.106, "bader_charge_e": -1.36, "mean_born_charge_e": -2.58}}, "mean_stress_in_the_plane_GPa": -10.3, "vacancies'_and_guest_anions'_sites": [{"what": "N", "bonded_sites": ["Hf", "Hf", "Hf", "Hf"], "nearest_vacancy_A": 3.9}, {"what": "N", "bonded_sites": ["Hf", "Hf", "Hf", "Hf"], "nearest_vacancy_A": 2.4}, {"what": "anion vacancy", "bonded_sites": ["Hf", "Hf", "Hf"]}], "effective_polar_frequency_per_cm": 367, "ions'_part_of_the_permittivity_33": {"linear": 10.1, "between fields of ±1 MV/cm": 10.1}}}}, "changes": {"from": "HfO2 with N on 3.12% of the anion sites and compensating vacancies on 1.56% of the O sites, as a (001) film at 0% biaxial strain", "the polar phase's static permittivity normal to the film": {"r²SCAN+rVV10": -0.7, "r²SCAN": -0.9, "PBEsol": -0.7, "LDA": -0.5, "methods_agree_on_the_sign": "yes"}, "the polar phase's e33, in C/m²": {"r²SCAN+rVV10": 0.55, "r²SCAN": 0.59, "PBEsol": 0.56, "LDA": 0.51, "methods_agree_on_the_sign": "yes"}, "the polar phase's d33 with its plane clamped, in pm/V": {"r²SCAN+rVV10": 1.41, "r²SCAN": 1.48, "PBEsol": 1.48, "LDA": 1.37, "methods_agree_on_the_sign": "yes"}, "the monoclinic phase's static permittivity normal to the film, with its long axis (when stress-free) along the film's normal and its twofold axis in the film's plane": {"r²SCAN+rVV10": -0.2, "r²SCAN": -0.3, "PBEsol": -0.3, "LDA": -0.3, "methods_agree_on_the_sign": "too close to tell"}}, "r²SCAN+rVV10_structure_of_the_polar_phase": {"cell_A": [[10.246, 0.0, 0.0], [0.0, 9.839, 0.0], [0.049, -0.017, 10.26]], "fractional_positions": {"Hf": "0.9846 0.9899 0.0009; 0.9832 0.9894 0.4994; 0.0186 0.7608 0.7509; 0.0172 0.7599 0.2501; 0.9826 0.4901 0.0007; 0.9804 0.4901 0.4990; 0.0120 0.2554 0.7482; 0.0180 0.2580 0.2468; 0.7660 0.9910 0.7506; 0.7671 0.9891 0.2500; 0.7312 0.7593 0.0010; 0.7324 0.7623 0.5008; 0.7659 0.4912 0.7524; 0.7679 0.4904 0.2524; 0.7349 0.2576 0.9995; 0.7318 0.2594 0.5027; 0.4835 0.9919 0.0006; 0.4857 0.9916 0.4998; 0.5262 0.7778 0.7373; 0.5160 0.7586 0.2504; 0.4873 0.4809 0.0153; 0.4825 0.4882 0.5006; 0.5126 0.2677 0.7539; 0.5187 0.2569 0.2548; 0.2680 0.9906 0.7499; 0.2673 0.9902 0.2486; 0.2363 0.7588 0.0016; 0.2340 0.7601 0.5006; 0.2513 0.4834 0.7419; 0.2657 0.4895 0.2509; 0.2383 0.2648 0.9915; 0.2326 0.2550 0.4972", "O": "0.8697 0.8491 0.8749; 0.8849 0.8522 0.6255; 0.8697 0.8525 0.3749; 0.8808 0.8508 0.1251; 0.9326 0.5906 0.8196; 0.8154 0.5898 0.5709; 0.9352 0.5883 0.3190; 0.8141 0.5868 0.0684; 0.8682 0.3526 0.8744; 0.8778 0.3536 0.6257; 0.8695 0.3513 0.3751; 0.8819 0.3525 0.1247; 0.9382 0.0849 0.8198; 0.8170 0.0898 0.5680; 0.9372 0.0859 0.3145; 0.8157 0.0860 0.0674; 0.6239 0.9011 0.8786; 0.6193 0.8967 0.3720; 0.6309 0.8966 0.1252; 0.6638 0.6537 0.8233; 0.5661 0.6585 0.5703; 0.6841 0.6616 0.3177; 0.5639 0.6617 0.0693; 0.6226 0.3995 0.8816; 0.6276 0.4002 0.6298; 0.6207 0.3978 0.3778; 0.6333 0.3930 0.1308; 0.6844 0.1656 0.8160; 0.5604 0.1691 0.5628; 0.6868 0.1611 0.3196; 0.5656 0.1625 0.0691; 0.3755 0.8473 0.8729; 0.3775 0.8539 0.6228; 0.3694 0.8519 0.3742; 0.3815 0.8548 0.1244; 0.3214 0.5927 0.5795; 0.4342 0.5867 0.3211; 0.3204 0.5909 0.0733; 0.3757 0.3503 0.6208; 0.3692 0.3521 0.3748; 0.3815 0.3483 0.1293; 0.4337 0.0914 0.8204; 0.3136 0.0856 0.5668; 0.4357 0.0855 0.3143; 0.3134 0.0891 0.0636; 0.1228 0.8970 0.8753; 0.1312 0.8966 0.6252; 0.1203 0.8966 0.3752; 0.1310 0.8968 0.1253; 0.1953 0.6603 0.8209; 0.0695 0.6569 0.5732; 0.1844 0.6607 0.3208; 0.0669 0.6615 0.0681; 0.1109 0.3947 0.8708; 0.1251 0.3920 0.6196; 0.1185 0.3967 0.3726; 0.1336 0.3982 0.1208; 0.1882 0.1670 0.8107; 0.0638 0.1602 0.5660; 0.1861 0.1620 0.3155; 0.0667 0.1637 0.0632", "N": "0.6309 0.9018 0.6249; 0.3737 0.3881 0.8705"}}, "notes_on_the_results": {"doubts": ["In every method the tetragonal cell has distorted with the cell's own period, and only 50 to 57% of the Hf and Zr that could have eight bonds keep them. That can halve its permittivity."]}, "run_times": ["one phase's search with PET-MAD, and its r²SCAN+rVV10 relaxations in our DFT code, 6 runs (95 atoms): 1,053 to 4,534 s each on 8 vCPUs (AMD EPYC).", "one phase's r²SCAN+rVV10 relaxations in our DFT code as a clamped film, with starts and steps from PET-MAD, 3 runs (95 atoms): 413 to 2,360 s each on 8 vCPUs (Intel Xeon).", "r²SCAN+rVV10 relaxations and responses to fields and strains, for 3 phases, in our DFT code (95 atoms): 5,002 s on 16 vCPUs (Intel Xeon 6975P-C).", "the phases relaxed again in r²SCAN, in our DFT code, with steps from PET-MAD (95 atoms): 210 s on 8 vCPUs (AMD EPYC).", "r²SCAN relaxations and responses to fields and strains, for 3 phases, in our DFT code (95 atoms): 3,466 s on 16 vCPUs (Intel Xeon).", "the phases relaxed again in PBEsol, in our DFT code, with steps from PET-MAD (95 atoms): 147 s on 8 vCPUs (AMD EPYC).", "PBEsol relaxations and responses to fields and strains, for 3 phases, in our DFT code (95 atoms): 1,240 s on 16 vCPUs (AMD EPYC).", "the phases relaxed again in LDA, in our DFT code, with steps from PET-MAD (95 atoms): 180 s on 8 vCPUs (Intel Xeon).", "LDA relaxations and responses to fields and strains, for 3 phases, in our DFT code (95 atoms): 2,544 s on 16 vCPUs (Intel Xeon).", "HSE06 single points in our DFT code, with a search for lower electronic states (95 atoms): 31 s on one H100."]}